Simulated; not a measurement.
{"formula": "Mg2Pt3Cu", "space_group": "Cmmm", "property": "relaxed structure and formation energy", "method": {"name": "r²SCAN", "program": "our DFT code", "known_error": "On alloys and other crystals with few anions or none in our tests, it missed measured formation enthalpies by 0.05 eV per atom and volumes by 1.5% on average. Its competing phases and elements may have used any of our builds. Put on one zero, their energies agreed within 0.13 meV per atom in nine of ten, but about one magnetic run in fifty ended in another state."}, "notes": ["A learned potential took the relaxation's first steps, and DFT finished it. No distortion of lower symmetry was looked for, except any that an order of spins or orbitals brings, so the crystal may be unstable against one.", "The values with spin–orbit coupling rest on a further run, with no atom moved. All the others leave it out. In our tests on six compounds, our DFT code and VASP differed by 0.01 eV per atom on average in the coupling's effect on the formation energy.", "The hull is built from a list of measured and predicted phases of these elements, in the same method. Most of those were relaxed by a learned potential and then loosely by DFT, which in a few left the potential's cell as it was.", "In our tests the cohesive energies of 22 transition metals missed by 0.4 eV per atom on average, and a compound carries its elements' errors in proportion.", "The states at the Fermi level are averaged over about 0.1 eV.", "A label such as Pt1 counts that element's sites, in the structure's order.", "The formation energy is relative to hcp Mg, fcc Pt and fcc Cu.", "Our list of phases has no other structure of this formula, so none was compared."], "values": {"formation_energy_eV_per_atom": -0.694, "energy_above_hull_meV_per_atom": 0, "cohesive_energy_eV_per_atom": 4.75, "band_gap_eV": 0.0, "states_at_fermi_level_per_eV_per_atom": 0.28, "unenhanced_sommerfeld_coefficient_mJ_per_K2_per_mol_of_atoms": 0.66, "density_g_per_cm3": 13.13, "volume_Å3_per_atom": 14.7, "magnetic_order": "none", "formation_energy_with_spin_orbit_eV_per_atom": -0.662, "band_gap_with_spin_orbit_eV": 0.0, "states_at_fermi_level_with_spin_orbit_per_eV_per_atom": 0.29, "dimensions_of_bonding": 3, "is_polar": false, "nearest_neighbours_Å": {"Mg–Pt": 2.67, "Pt–Cu": 2.7}, "neighbours": {"Mg": "8 Pt (2 at 2.67, 4 at 2.70 and 2 at 2.78 Å), 2 Cu at 2.81 Å and 2 Mg at 2.94 Å [cuboctahedron]", "Pt1": "4 Mg at 2.67 Å, 4 Cu at 2.70 Å and 4 Pt at 2.83 Å [cuboctahedron]", "Pt2": "2 Cu at 2.70 Å, 6 Mg (4 at 2.70 and 2 at 2.78 Å) and 4 Pt (2 at 2.83 and 2 at 2.89 Å) [cuboctahedron]", "Cu": "8 Pt at 2.70 Å and 4 Mg at 2.81 Å [cuboctahedron]"}, "shortest_distances_of_other_pairs_Å": {"Cu–Cu": 3.62}, "lowest_mixture_of_other_formulas": [{"formula": "MgPt2Cu", "space_group": "P4/mmm", "share_of_atoms": 0.667, "formation_energy_eV_per_atom": -0.576, "structure_is_from": "OQMD"}, {"formula": "MgPt", "space_group": "P4/mmm", "share_of_atoms": 0.333, "formation_energy_eV_per_atom": -0.912, "structure_is_by_analogy": true}], "energy_above_that_mixture_meV_per_atom": -6}, "structure": {"cell": {"a": 4.012, "b": 12.144, "c": 3.62}, "sites": [["Mg", "4i", 0, 0.3384, 0], ["Pt", "2c", 0.5, 0, 0.5], ["Pt", "4j", 0, 0.1645, 0.5], ["Cu", "2a", 0, 0, 0]], "relaxed_in": "r²SCAN", "before_relaxation": {"source": "a guess, made by putting other elements into another crystal's structure, and relaxing or resizing it with learned potentials", "space_group": "Cmmm", "cell": {"a": 4.062, "b": 12.264, "c": 3.546}, "sites": [["Mg", "4i", 0, 0.337, 0], ["Pt", "2c", 0.5, 0, 0.5], ["Pt", "4j", 0, 0.1636, 0.5], ["Cu", "2a", 0, 0, 0]]}}, "notes_on_the_results": {"notes": ["The relaxed crystal is itself among the listed phases, one built by analogy with a form of Mg₂Pt₃In.", "No lower state came from starting with parallel spins."]}, "run_times": {"relaxation_and_ground_state": ["The learned potential PET-MAD, first guess at the structure, which DFT may not use (6 atoms): 12 s on 4 vCPUs (AMD EPYC).", "Our DFT code, r²SCAN single point, 5 runs (6 atoms): from 8 s (336 k-points, light settings) to 15 s (972 k-points) on 4 vCPUs (AMD EPYC), summing to 54 s.", "Our DFT code, r²SCAN relaxation (6 atoms, 432 k-points, 6 steps): 16 s on 4 vCPUs (AMD EPYC).", "Our DFT code, r²SCAN relaxation (6 atoms, 972 k-points, 5 steps): 12 s on 16 vCPUs (AMD EPYC).", "Our DFT code, r²SCAN single point with band energies (6 atoms, 480 k-points, bands at 375 k-points): 8 s on 16 vCPUs (AMD EPYC).", "Our DFT code, r²SCAN single point with density of states (6 atoms, 192 k-points, 1,536-point k-mesh for the density of states): 12 s on 4 vCPUs (AMD EPYC).", "Our DFT code, r²SCAN+SOC single point with density of states (6 atoms, 192 k-points, 1,536-point k-mesh for the density of states): 12 s on 16 vCPUs (AMD EPYC).", "Together these used 15 vCPU-minutes."]}}